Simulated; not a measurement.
{"material": "Ca(111) on KCl(001) (rock salt structure)", "family": "metal films on oxides and halides", "design": {"metal": "Ca(111)", "substrate": "KCl(001)"}, "interface": "Ca(111) on KCl(001) (rock salt structure)", "metal_structure": "fcc", "model": "A clean film on a clean face, at 0 K. It is strained to a common cell with at least six of its atoms to a layer, and never to a smaller one or a multiple of that, even where the two lattices match, so it usually meets the face at many different sites. The work of adhesion is the work to part them, or twice the metal's surface energy if that is less. The contact angle follows from it by the Young–Dupré equation.", "method": "r²SCAN+rVV10 with PAW, in the DFT code. The learned potential PET-MAD searched for the face's reconstruction and the film's placing, and DFT relaxed the lowest that it found, with the ceramic's lower half held and the film's outer layers rigid. There is no dipole correction. Each material's crystal, the ceramic's surface energy and the metal's were calculated once beforehand, and aren't among this design's timed runs. The crystals are from the DFT code, and a surface energy whose method isn't given above is from the DFT code.", "check_against_measurements": {"summary": "The work of adhesion was compared with published wetting, mostly read at second hand (Harding 1970, Ogino 1973, Li 1992, Gladkikh 2015, and others). Nearly all is of liquid drops, whose works were divided by 0.78, the median ratio of the liquids' measured tensions to the calculated surface energies. On 46 pairs, changes were 0.73 J/m² off, against 0.84 for predicting none, but changes of substrate alone were no better than predicting none, and Fe, Co and Ni on silica came out about 1 J/m² too low. So the least change is supported only for a change of metal. A single contact angle, fitted to all pairs, does better, at 0.60. Pairs that reacted in the laboratory were left out, though some are allowed here, such as Ti on MgO. The angle was not scored, and the height and the barrier are unchecked. Three pairs that were found later, on Y₂O₃ and BaTiO₃, were missed by 0.4 to 0.6 J/m², and leave those figures nearly as they are. Only 16 of the listed crystals were compared, so the rest are unchecked, as are films of Sb, Bi and compounds.", "properties": {"work of adhesion": {"bar": "missed, with an error in a change of 0.73 J/m² where at most 0.45 was allowed, and 73% of signs right where 80% were needed", "least_change_taken_as_resolved": "0.8 J/m²"}}, "failed": {"a work of adhesion's change between two substrates": "an error in a change of 0.68 J/m², against a bar of 0.45 and 0.60 for predicting no change"}}, "warnings": ["To fit the cell, the film is strained by over 7% in one direction, far more than a thick film would hold. The work to part is that strained film's, while the metal's surface energy, which sets the contact angle and caps the work of adhesion, is the unstrained one."], "work_of_adhesion_J_per_m2": 0.25, "work_to_part_J_per_m2": 0.25, "work_to_part_before_sides_relax_J_per_m2": 0.37, "work_to_part_by_PET_MAD_J_per_m2": 0.12, "given_back_as_sides_relax_J_per_m2": {"film": 0.09, "ceramic": 0.02}, "contact_angle_degrees": 124, "metal_surface_energy_J_per_m2": 0.56, "ceramic_surface_energy_mean_of_both_faces_J_per_m2": 0.21, "first_layer_above_highest_ceramic_atom_angstrom": 3.36, "first_layer_to_nearest_ceramic_atom": {"Ca–K": {"least_angstrom": 3.91, "mean_angstrom": 4.09, "film_atoms": 6, "film_atoms_near_the_least": 5, "near_means_within_angstrom": 0.35}, "Ca–Cl": {"least_angstrom": 2.92, "mean_angstrom": 3.85, "film_atoms": 6, "film_atoms_near_the_least": 3, "near_means_within_angstrom": 0.35}}, "in_the_top_angstrom_of_a_cell_of_the_bare_face": "1 Cl and 1 K", "area_angstrom2": 77.8, "film_principal_strains": [0.0595, -0.0824], "angle_as_laid_between_film_shortest_in_plane_bond_and_face_shortest_repeat_degrees": 11.3, "k_mesh": [4, 2, 1], "electron_barrier_with_HSE06_edges_eV": 1.13, "ceramic_HSE06_gap_on_its_mesh_eV": 6.6, "barrier_range_over_the_middle_atoms_eV": 0.4, "barrier_definition": "The bulk's HSE06 conduction edge, lined up on the electrostatic potential at the slab's middle atoms, less the slab's r²SCAN+rVV10 Fermi level. The range is the span of those atoms' line-ups. That span is between single sites of a thin, relaxed slab, and isn't the mean's error. In 173 test designs the innermost atoms alone moved the mean by at most about 0.25 eV.", "structure_relaxed_by_PET_MAD": {"cell_angstrom": [[4.409, 4.409, 0.0], [-8.818, 8.818, 0.0], [0.0, 0.0, 30.382]], "elements": ["K", "K", "K", "K", "Cl", "Cl", "Cl", "Cl", "K", "K", "K", "K", "Cl", "Cl", "Cl", "Cl", "K", "K", "K", "K", "Cl", "Cl", "Cl", "Cl", "Ca", "Ca", "Ca", "Ca", "Ca", "Ca", "Ca", "Ca", "Ca", "Ca", "Ca", "Ca", "Ca", "Ca", "Ca", "Ca", "Ca", "Ca", "Ca", "Ca", "Ca", "Ca", "Ca", "Ca"], "positions_angstrom": [[-2.203, 6.613, 5.518], [-6.612, 6.613, 5.518], [-6.612, 11.022, 5.518], [-2.203, 2.204, 5.518], [-4.409, 4.409, 5.5], [-4.409, 8.818, 5.5], [0.0, 0.0, 5.5], [0.0, 4.409, 5.5], [-4.409, 4.409, 8.635], [-4.409, 8.818, 8.635], [0.0, 0.0, 8.635], [-0.0, 4.409, 8.635], [-2.204, 6.613, 8.635], [-6.613, 6.613, 8.635], [2.204, 2.204, 8.635], [-2.204, 2.204, 8.635], [-2.199, 6.594, 11.771], [-2.234, 11.033, 11.662], [-6.668, 11.058, 11.763], [2.176, 6.615, 11.761], [-4.511, 4.5, 12.072], [-4.438, 8.832, 12.028], [0.045, -0.057, 12.03], [-0.032, 4.414, 11.655], [-0.6, 9.42, 14.876], [-1.467, 5.888, 15.714], [-3.898, 12.715, 14.848], [-4.456, 8.856, 15.012], [-6.652, 15.486, 15.734], [-7.435, 11.852, 15.699], [-3.132, 7.375, 18.505], [0.54, 8.137, 18.498], [-5.95, 10.196, 18.506], [-2.34, 10.991, 18.005], [-8.944, 13.212, 18.675], [-5.192, 13.867, 18.493], [-1.163, 9.235, 21.678], [-1.898, 5.56, 21.678], [-4.103, 12.174, 21.678], [-4.838, 8.5, 21.678], [-7.042, 15.113, 21.678], [-7.777, 11.439, 21.678], [0.306, 10.704, 24.882], [-0.429, 7.03, 24.882], [-2.633, 13.644, 24.882], [-3.368, 9.969, 24.882], [-5.572, 16.583, 24.882], [-6.307, 12.909, 24.882]]}, "structure_relaxed_by_DFT": {"cell_angstrom": [[4.409, 4.409, 0.0], [-8.818, 8.818, 0.0], [0.0, 0.0, 30.382]], "elements": ["K", "K", "K", "K", "Cl", "Cl", "Cl", "Cl", "K", "K", "K", "K", "Cl", "Cl", "Cl", "Cl", "K", "K", "K", "K", "Cl", "Cl", "Cl", "Cl", "Ca", "Ca", "Ca", "Ca", "Ca", "Ca", "Ca", "Ca", "Ca", "Ca", "Ca", "Ca", "Ca", "Ca", "Ca", "Ca", "Ca", "Ca", "Ca", "Ca", "Ca", "Ca", "Ca", "Ca"], "positions_angstrom": [[-2.203, 6.613, 5.518], [-6.612, 6.613, 5.518], [-6.612, 11.022, 5.518], [-2.203, 2.204, 5.518], [-4.409, 4.409, 5.5], [-4.409, 8.818, 5.5], [0.0, 0.0, 5.5], [0.0, 4.409, 5.5], [-4.409, 4.409, 8.635], [-4.409, 8.818, 8.635], [0.0, 0.0, 8.635], [0.0, 4.409, 8.635], [-2.204, 6.613, 8.635], [-6.613, 6.613, 8.635], [2.204, 2.204, 8.635], [-2.204, 2.204, 8.635], [-2.186, 6.586, 11.758], [-2.231, 11.033, 11.642], [-6.668, 11.067, 11.751], [2.184, 6.624, 11.781], [-4.501, 4.492, 11.924], [-4.433, 8.826, 11.912], [0.046, -0.055, 11.915], [-0.018, 4.416, 11.611], [-0.564, 9.379, 14.767], [-1.495, 5.903, 15.749], [-3.919, 12.733, 14.765], [-4.45, 8.844, 14.982], [-6.654, 15.474, 15.735], [-7.413, 11.821, 15.723], [-3.127, 7.411, 18.596], [0.546, 8.161, 18.538], [-5.905, 10.189, 18.581], [-2.304, 11.002, 17.916], [-8.914, 13.21, 18.738], [-5.151, 13.857, 18.534], [-1.156, 9.222, 21.733], [-1.89, 5.548, 21.733], [-4.095, 12.161, 21.733], [-4.83, 8.487, 21.733], [-7.034, 15.101, 21.733], [-7.769, 11.427, 21.733], [0.314, 10.692, 24.936], [-0.421, 7.018, 24.936], [-2.625, 13.631, 24.936], [-3.36, 9.957, 24.936], [-5.564, 16.57, 24.936], [-6.299, 12.896, 24.936]]}, "run_times": ["search of a film's placings with PET-MAD (48 atoms): 53 s on 16 vCPUs (AMD EPYC).", "r²SCAN+rVV10 relaxation of a slab, 5 runs (24 to 48 atoms): 10 to 129 s each on 16 vCPUs (AMD EPYC, Intel Xeon).", "r²SCAN+rVV10 relaxation of a joined cell (48 atoms): 142 s on 16 vCPUs (Intel Xeon).", "r²SCAN+rVV10 relaxation of a bare slab, 2 runs (24 atoms): 30 to 102 s each on 16 vCPUs (Intel Xeon).", "r²SCAN+rVV10 relaxation of a bare film in the DFT code, 2 runs (24 atoms): 107 to 192 s each on 16 vCPUs (Intel Xeon).", "r²SCAN+rVV10 single point of a crystal (2 atoms): 8 s on 16 vCPUs (Intel Xeon).", "HSE06 single point of a crystal (2 atoms): 11 s on 16 vCPUs (Intel Xeon).", "r²SCAN+rVV10 single point of a joined cell (48 atoms): 20 s on 16 vCPUs (AMD EPYC)."]}